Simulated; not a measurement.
{"formula": "GeSi", "space_group": "F-43m", "property": "a dopant's or impurity's charge states, levels and formation energy", "of": {"defect": "Mn on Ge's site"}, "series": ["Guests on Ge's site in GeSi (F-43m)", "Mn on Ge's site in different crystals"], "results": {"r²SCAN": {"method": {"name": "r²SCAN supercell at one k-point, searched from several starting structures in PBEsol, corrected for its size, and set against HSE06's band edges, with the energies of the states that are stable or nearly so from a larger supercell of 128 atoms at four k-points", "program": "VASP 6.6.1 for the supercells and the alignment of the band edges, and our DFT code for the host's permittivities, gap in HSE06 and competing phases, with our own scripts for the search, the relaxations and the size correction", "known_error": "As it's run here, against 45 measured levels of 3d metals on a site (19 in Si or Ge), this method was 0.21 eV off on average, or 17% of the gap (101% at worst), and mostly too high, where guessing mid-gap is 24% off. Any that it didn't find in the gap (8) count as at its edge. That missed our pass mark, since it often mistook the change from one guest to another. As it's run here, 30 levels of 3d metals were 0.19 eV from measured ones on average, or 22% of their mean depth, and mostly too high. Any that it didn't find in the gap (1) count as at its edge. The tests of the method as it's run here weren't blind: the calculation, and our rules for which values count, were refined after results on those cases had been seen, though nothing was fitted to them. With earlier builds and no larger supercell, a blind test passed our mark on 28 levels of Ti to Cu, nearly all in tetrahedral semiconductors, whose depths were 0.18 eV from measured ones on average (21% of the mean depth), though both in gaps of over 3.5 eV were 0.8 eV too high. Formation energies were checked only for 8 interstitial 3d metals in Si, and were 0.43 eV (16%) from measured ones on average, and mostly too low.", "formation_energies": "They are VASP's, all raised by 0.01 eV, which is our DFT code's difference from it on single points at a charge of 0, each with its own elements. That is because VASP's PAW files here are lighter."}, "values": {"host_band_gap_in_HSE06_eV": 1.09, "stable_charges": [1, 0, -1, -2], "transition_levels": [{"charges": "+1/0", "above_valence_band_eV": 0.04, "below_conduction_band_eV": 1.05}, {"charges": "0/-1", "above_valence_band_eV": 0.57, "below_conduction_band_eV": 0.52}, {"charges": "-1/-2", "above_valence_band_eV": 1.02, "below_conduction_band_eV": 0.07}], "formation_energy_with_fermi_level_at_valence_band_top_eV": {"+1": 2.58, "0": 2.63, "-1": 3.2, "-2": 4.22}, "formation_energy_with_fermi_level_in_mid_gap_eV": 2.63, "growth_for_these_energies": {"favours_the_defect": "most", "chemical_potentials_from_elements_at_0_K_eV": {"Mn": -0.83, "Ge": 0.0}, "in_equilibrium_with": ["the phases into which the crystal would decompose, in its place", "elemental Ge", "elemental Si", "solid Mn₄Si₇ from our own calculations"]}, "unpaired_electrons": {"+1": 2, "0": 3, "-1": 4, "-2": 5}, "capture_of_a_carrier": {"check_of_the_relaxation_energy": {"method": "r²SCAN in VASP, on its own structures, corrected for each cell's size", "in_the_first_supercell_at_one_k_point_eV": 0.13, "in_128_atoms_with_four_k_points_eV": 0.06, "note": "With those four the defect's level is a partly filled band, which can hide a real Jahn–Teller distortion, so that cell's value may itself be too low."}, "doubt": "In r²SCAN a larger supercell with four k-points makes the relaxation energy 54% lower. With those four the defect's level is a partly filled band, which can hide a real Jahn–Teller distortion, so that cell's value may itself be too low. Neither cell's value is known to be right. This capture's own is the first cell's, so it and the distance, Huang–Rhys factor, barrier and emission that go with it can't be trusted. The zero-phonon line doesn't depend on it.", "charge_before": -1, "captures": "hole", "zero_phonon_line_eV": 0.57, "relaxation_energy_eV": 0.13, "mean_phonon_energy_meV": 31, "huang_rhys_factor": null, "classical_barrier_to_nonradiative_capture_eV": null, "emission_peak_if_radiative_eV": null, "emission_width_at_300_K_eV": null}}, "bader_charges": {"method": "Bader's partition of r²SCAN's density in our DFT code, on VASP's structures and spins, in units of e. They are usually much smaller than formal charges.", "by_the_cell's_charge": {"+1": {"guest": 0.41, "atom_that_it_replaces": -0.35, "nearest_neighbours": [{"element": "Si", "count": 4, "mean_charge": 0.13, "in_the_perfect_crystal": 0.35}]}, "0": {"guest": 0.45, "atom_that_it_replaces": -0.35, "nearest_neighbours": [{"element": "Si", "count": 4, "mean_charge": 0.15, "in_the_perfect_crystal": 0.35}]}, "−1": {"guest": 0.47, "atom_that_it_replaces": -0.35, "nearest_neighbours": [{"element": "Si", "count": 4, "mean_charge": 0.17, "in_the_perfect_crystal": 0.35}]}, "−2": {"guest": 0.49, "atom_that_it_replaces": -0.35, "nearest_neighbours": [{"element": "Si", "count": 4, "mean_charge": 0.2, "in_the_perfect_crystal": 0.35}]}}}, "second_code": {"method": "Our DFT code repeated the stable states in r²SCAN as single points on VASP's structures and spins, with its own PAW files and its own energies of the elements. It then searched each for a lower electronic state, with the spin free and the atoms held. The structures, the band edges, any change in a larger supercell and any hydrogen-like estimate are taken from the first calculation, so those aren't checked.", "levels_above_valence_band": {"(+1/0)": {"VASP_eV": 0.04, "dft_eV": 0.05, "difference_as_percent_of_the_gap": 0.3}, "(0/−1)": {"VASP_eV": 0.57, "dft_eV": 0.57, "difference_as_percent_of_the_gap": 0.0}, "(−1/−2)": {"VASP_eV": 1.02, "dft_eV": 1.02, "difference_as_percent_of_the_gap": -0.2}}, "formation_energy_from_the_elements_in_mid_gap": {"VASP_eV": 1.78, "dft_eV": 1.8, "difference_as_percent": 0.7}, "search_by_charge": {"+1": "It found no state more than 0.05 eV lower.", "0": "It found no state more than 0.05 eV lower.", "−1": "It found no state more than 0.05 eV lower.", "−2": "It found no state more than 0.05 eV lower."}}}, "HSE06": {"method": {"name": "HSE06 supercell at one k-point, with the atoms relaxed from where r²SCAN left them after a search in PBEsol, and corrected for its size, with r²SCAN's changes of energy in a larger supercell of 128 atoms at four k-points", "program": "Our DFT code, after the semilocal runs in VASP 6.6.1, with our own scripts for the search, the relaxations and the size correction", "known_error": "As it's run here, against 45 measured levels of 3d metals on a site (19 in Si or Ge), this method was 0.18 eV off on average, or 16% of the gap (101% at worst), where guessing mid-gap is 24% off. Any that it didn't find in the gap (7) count as at its edge. That missed our pass mark, since it often mistook the change from one guest to another. As it's run here, 30 levels of 3d metals were 0.18 eV from measured ones on average, or 21% of their mean depth. Any that it didn't find in the gap (5) count as at its edge. The tests of the method as it's run here weren't blind: the calculation, and our rules for which values count, were refined after results on those cases had been seen, though nothing was fitted to them."}, "values": {"host_band_gap_eV": 1.09, "stable_charges": [0, -1, -2], "transition_levels": [{"charges": "0/-1", "above_valence_band_eV": 0.46, "below_conduction_band_eV": 0.64}, {"charges": "-1/-2", "above_valence_band_eV": 0.86, "below_conduction_band_eV": 0.23}], "capture_of_a_carrier": {"check_of_the_relaxation_energy": {"method": "r²SCAN in VASP, on its own structures, corrected for each cell's size", "in_the_first_supercell_at_one_k_point_eV": 0.16, "in_128_atoms_with_four_k_points_eV": 0.07, "note": "With those four the defect's level is a partly filled band, which can hide a real Jahn–Teller distortion, so that cell's value may itself be too low."}, "doubt": "In r²SCAN a larger supercell with four k-points makes the relaxation energy 56% lower. With those four the defect's level is a partly filled band, which can hide a real Jahn–Teller distortion, so that cell's value may itself be too low. Neither cell's value is known to be right. This capture's own is the first cell's, so it and the distance, Huang–Rhys factor, barrier and emission that go with it can't be trusted. The zero-phonon line doesn't depend on it.", "charge_before": 0, "captures": "electron", "zero_phonon_line_eV": 0.64, "relaxation_energy_eV": 0.16, "mean_phonon_energy_meV": 33, "huang_rhys_factor": null, "classical_barrier_to_nonradiative_capture_eV": null, "emission_peak_if_radiative_eV": null, "emission_width_at_300_K_eV": null}}}, "DD-RSH-CAM": {"method": {"name": "DD-RSH-CAM supercell at one k-point, with the atoms relaxed from where r²SCAN left them after a search in PBEsol, and corrected for its size, with r²SCAN's changes of energy in a larger supercell of 128 atoms at four k-points", "program": "Our DFT code, after the semilocal runs in VASP 6.6.1, with our own scripts for the search, the relaxations and the size correction", "known_error": "As it's run here, against 42 measured levels of 3d metals on a site (19 in Si or Ge), this method was 0.23 eV off on average, or 19% of the gap (89% at worst), where guessing mid-gap is 24% off. Any that it didn't find in the gap (7) count as at its edge. That missed our pass mark, since it often mistook the change from one guest to another. It gave no value for 3 more. As it's run here, 27 levels of 3d metals were 0.44 eV from measured ones on average, or 51% of their mean depth. We count that as a miss. Any that it didn't find in the gap (7) count as at its edge. It gave no value for 3 more, which may be the harder ones. The tests of the method as it's run here weren't blind: the calculation, and our rules for which values count, were refined after results on those cases had been seen, though nothing was fitted to them."}, "values": {"host_band_gap_eV": 1.01, "stable_charges": [0, -1, -2], "transition_levels": [{"charges": "0/-1", "above_valence_band_eV": 0.44, "below_conduction_band_eV": 0.57}, {"charges": "-1/-2", "above_valence_band_eV": 0.82, "below_conduction_band_eV": 0.19}], "capture_of_a_carrier": {"check_of_the_relaxation_energy": {"method": "r²SCAN in VASP, on its own structures, corrected for each cell's size", "in_the_first_supercell_at_one_k_point_eV": 0.16, "in_128_atoms_with_four_k_points_eV": 0.07, "note": "With those four the defect's level is a partly filled band, which can hide a real Jahn–Teller distortion, so that cell's value may itself be too low."}, "doubt": "In r²SCAN a larger supercell with four k-points makes the relaxation energy 56% lower. With those four the defect's level is a partly filled band, which can hide a real Jahn–Teller distortion, so that cell's value may itself be too low. Neither cell's value is known to be right. This capture's own is the first cell's, so it and the distance, Huang–Rhys factor, barrier and emission that go with it can't be trusted. The zero-phonon line doesn't depend on it.", "charge_before": 0, "captures": "electron", "zero_phonon_line_eV": 0.57, "relaxation_energy_eV": 0.12, "mean_phonon_energy_meV": 34, "huang_rhys_factor": null, "classical_barrier_to_nonradiative_capture_eV": null, "emission_peak_if_radiative_eV": null, "emission_width_at_300_K_eV": null}}}}, "agreement": "The functionals r²SCAN, HSE06 and DD-RSH-CAM agree that this defect can turn negative (an acceptor level), but not on whether it can also turn positive (a donor level): in r²SCAN it is stable at a charge of +1, 0, −1 and −2; in HSE06 and DD-RSH-CAM at 0, −1 and −2. A level counts here however deep it is, and needn't dope the crystal. Of the levels that can be compared, (−1/−2) differs most: r²SCAN, HSE06 and DD-RSH-CAM put it 94%, 79% and 81% of the way up their gaps, and differ by 15% of the gap. These results aren't independent: the hybrids start from r²SCAN's structures and spins, or from each other's, and try no other charge, and r²SCAN takes HSE06's band edges.", "formation_energy_from_the_elements_in_mid_gap": {"about": "The guest comes from its element at 0 K, and any atom that it replaces returns to its own, so no compound limits their chemical potentials. The Fermi level is in the middle of HSE06's gap, and each method has its own lowest charge there. The elements have r²SCAN's structures and magnetic orders in each method, but for weak moments and moves worth under 0.05 eV, and any change that r²SCAN found in a larger supercell is added in each. Unless it's noted otherwise, the r²SCAN and rev-vdW-DF2 values are VASP's, shifted by our DFT code's difference from it on single points in r²SCAN. The HSE06 value comes from the same code and supercells as its levels, with no dispersion forces. The rev-vdW-DF2 value comes from single points in VASP on r²SCAN's structures and spins, at each charge within 0.5 eV of the lowest in r²SCAN. HSE06's and rev-vdW-DF2's formation energies haven't been checked against measurements. The charge in mid-gap is 0 in r²SCAN, −1 in HSE06, 0 in rev-vdW-DF2. HSE06's value rests on elemental Mn, and a hybrid is poorly suited to a magnetic metal.", "r²SCAN": {"program": "VASP, shifted towards our DFT code", "charge": 0, "energy_eV": 1.8}, "HSE06": {"program": "our DFT code", "charge": -1, "energy_eV": 1.66, "by_charge_with_fermi_level_at_valence_band_top_eV": {"0": 1.75, "−1": 2.21, "−2": 3.07}}, "rev-vdW-DF2": {"program": "VASP, shifted towards our DFT code", "charge": 0, "energy_eV": 1.91}, "agreement": {"on_the_sign": "they agree", "spread_eV": 0.25, "spread_as_percent_of_the_mean_size": 14}}, "explaining_quantities": {"about": "These are for the first supercell, and the charges that came out stable, except those whose energy is only an estimate. Each functional relaxes from the last one's structure, and stops once it's predicted to gain under 8 meV more (16 in r²SCAN, after its first step), so distances may be a few hundredths of an Å off its own minimum, or still the last one's. One k-point can split bonds that should be equal, by as much as 6% for a soft centre in a narrow gap, and so a splitting of that size doesn't show a real distortion. A guest's move off its site may be false too. Orbitals are Kohn–Sham ones at the supercell's one k-point, which misses the band edges, and count from that functional's own valence-band top with no correction for the cell's charge, so they aren't transition levels. The nearest atoms needn't all be bonded.", "host_band_edges_on_r²SCAN's_structure_with_the_mean_potentials_aligned": {"r²SCAN": {"valence_band_top_eV": 0.0, "conduction_band_bottom_eV": 0.78}, "HSE06": {"valence_band_top_eV": -0.21, "conduction_band_bottom_eV": 0.89}}, "host_static_permittivity_in_r²SCAN_principal_values": [13.0, 13.0, 13.0], "r²SCAN": {"moments_and_shares": "within VASP's atomic spheres", "nearest_atoms_of_the_replaced_atom_Å": {"Si": [2.4, 2.4, 2.41, 2.4]}, "by_charge": {"+1": {"nearest_atoms_Å": {"Si": [2.4, 2.4, 2.42, 2.42]}, "guest_off_its_site_Å": 0.13, "largest_move_of_a_host_atom_Å": 0.08, "the_cell's_moment_μB": 2, "moment_on_the_guest_μB": 3.2, "highest_filled_orbital": {"eV": -0.27, "percent_on_the_guest": 12}, "lowest_empty_orbital": {"eV": -0.09, "percent_on_the_guest": 33}}, "0": {"nearest_atoms_Å": {"Si": [2.39, 2.4, 2.4, 2.4]}, "guest_off_its_site_Å": 0.02, "largest_move_of_a_host_atom_Å": 0.09, "the_cell's_moment_μB": 3, "moment_on_the_guest_μB": 3.42, "highest_filled_orbital": {"eV": -0.22, "percent_on_the_guest": 12}, "lowest_empty_orbital": {"eV": 0.33, "percent_on_the_guest": 31}}, "-1": {"nearest_atoms_Å": {"Si": [2.37, 2.37, 2.38, 2.38]}, "guest_off_its_site_Å": 0.05, "largest_move_of_a_host_atom_Å": 0.08, "the_cell's_moment_μB": 4, "moment_on_the_guest_μB": 3.6, "highest_filled_orbital": {"eV": 0.12, "percent_on_the_guest": 29}, "lowest_empty_orbital": {"eV": 0.79, "percent_on_the_guest": 28}}, "-2": {"nearest_atoms_Å": {"Si": [2.35, 2.35, 2.37, 2.38]}, "guest_off_its_site_Å": 0.14, "largest_move_of_a_host_atom_Å": 0.15, "the_cell's_moment_μB": 5, "moment_on_the_guest_μB": 3.79, "highest_filled_orbital": {"eV": 0.62, "percent_on_the_guest": 26}, "lowest_empty_orbital": {"eV": 1.24, "percent_on_the_guest": 14}}}}, "HSE06": {"moments_and_shares": "Hirshfeld's and Voronoi's, in our DFT code", "nearest_atoms_of_the_replaced_atom_Å": {"Si": [2.4, 2.4, 2.41, 2.4]}, "by_charge": {"0": {"nearest_atoms_Å": {"Si": [2.43, 2.44, 2.45, 2.46]}, "guest_off_its_site_Å": 0.02, "largest_move_of_a_host_atom_Å": 0.09, "the_cell's_moment_μB": 3, "moment_on_the_guest_μB": 3.88, "highest_filled_orbital": {"eV": -0.25, "percent_on_the_guest": 6}, "lowest_empty_orbital": {"eV": 0.59, "percent_on_the_guest": 19}}, "-1": {"nearest_atoms_Å": {"Si": [2.41, 2.41, 2.42, 2.42]}, "guest_off_its_site_Å": 0.05, "largest_move_of_a_host_atom_Å": 0.09, "the_cell's_moment_μB": 4, "moment_on_the_guest_μB": 4.06, "highest_filled_orbital": {"eV": 0.02, "percent_on_the_guest": 18}, "lowest_empty_orbital": {"eV": 1.02, "percent_on_the_guest": 18}}, "-2": {"nearest_atoms_Å": {"Si": [2.38, 2.38, 2.4, 2.41]}, "guest_off_its_site_Å": 0.13, "largest_move_of_a_host_atom_Å": 0.1, "the_cell's_moment_μB": 5, "moment_on_the_guest_μB": 4.27, "highest_filled_orbital": {"eV": 0.47, "percent_on_the_guest": 16}, "lowest_empty_orbital": {"eV": 1.59, "percent_on_the_guest": 2}}}}, "DD-RSH-CAM": {"moments_and_shares": "Hirshfeld's and Voronoi's, in our DFT code", "nearest_atoms_of_the_replaced_atom_Å": {"Si": [2.4, 2.4, 2.41, 2.4]}, "by_charge": {"0": {"nearest_atoms_Å": {"Si": [2.47, 2.49, 2.52, 2.52]}, "guest_off_its_site_Å": 0.05, "largest_move_of_a_host_atom_Å": 0.14, "the_cell's_moment_μB": 3, "moment_on_the_guest_μB": 4.28, "highest_filled_orbital": {"eV": -0.16, "percent_on_the_guest": 5}, "lowest_empty_orbital": {"eV": 0.51, "percent_on_the_guest": 16}}, "-1": {"nearest_atoms_Å": {"Si": [2.44, 2.45, 2.47, 2.47]}, "guest_off_its_site_Å": 0.07, "largest_move_of_a_host_atom_Å": 0.12, "the_cell's_moment_μB": 4, "moment_on_the_guest_μB": 4.42, "highest_filled_orbital": {"eV": 0.04, "percent_on_the_guest": 16}, "lowest_empty_orbital": {"eV": 0.94, "percent_on_the_guest": 14}}, "-2": {"nearest_atoms_Å": {"Si": [2.41, 2.41, 2.44, 2.45]}, "guest_off_its_site_Å": 0.13, "largest_move_of_a_host_atom_Å": 0.09, "the_cell's_moment_μB": 5, "moment_on_the_guest_μB": 4.56, "highest_filled_orbital": {"eV": 0.45, "percent_on_the_guest": 14}, "lowest_empty_orbital": {"eV": 1.49, "percent_on_the_guest": 1}}}}}, "structure": {"host": {"relaxed_in": "r²SCAN", "relaxed_by": "our DFT code", "cell": {"a": 5.547}, "sites": [["Ge", "4a", 0, 0, 0], ["Si", "4c", 0.25, 0.25, 0.25]], "starting_structure": "a calculated one from the Materials Project"}, "defect_in_r²SCAN": {"supercell_vectors_Å": [[-8.32, 0.0, 8.32], [0.0, 8.32, 8.32], [-8.32, 8.32, 0.0]], "the_16_nearest_atoms_from_the_guest_by_charge_Å": {"+1": [["Si", 1.41, -1.29, -1.45], ["Si", -1.45, -1.28, 1.42], ["Si", 1.33, 1.51, 1.33], ["Si", -1.35, 1.5, -1.35], ["Ge", 2.78, -2.65, 0.0], ["Ge", 0.0, -2.66, 2.78], ["Ge", -2.81, -2.65, -0.04], ["Ge", -0.03, -2.66, -2.81], ["Ge", 2.75, 0.14, 2.75], ["Ge", -2.77, 0.14, -2.77], ["Ge", 2.78, 0.16, -2.81], ["Ge", -2.81, 0.16, 2.78], ["Ge", 2.75, 2.9, -0.05], ["Ge", -0.05, 2.9, 2.75], ["Ge", -2.78, 2.9, 0.02], ["Ge", 0.02, 2.9, -2.78]], "0": [["Si", 1.41, 1.33, 1.41], ["Si", -1.4, 1.35, -1.41], ["Si", -1.39, -1.35, 1.42], ["Si", 1.42, -1.35, -1.39], ["Ge", -2.77, -2.73, -0.01], ["Ge", 0.0, -2.73, -2.78], ["Ge", 2.79, -2.74, 0.01], ["Ge", 0.01, -2.74, 2.79], ["Ge", 0.01, 2.77, 2.76], ["Ge", 2.76, 2.77, 0.0], ["Ge", -2.76, 2.78, -0.02], ["Ge", -0.02, 2.78, -2.77], ["Ge", -2.78, 0.06, 2.79], ["Ge", 2.79, 0.07, -2.79], ["Ge", -2.8, 0.03, -2.8], ["Ge", 2.81, 0.02, 2.81]], "-1": [["Si", 1.33, -1.4, -1.38], ["Si", -1.37, -1.39, 1.34], ["Si", 1.33, 1.44, 1.34], ["Si", -1.35, 1.42, -1.36], ["Ge", 2.72, 0.05, -2.76], ["Ge", -2.76, 0.05, 2.73], ["Ge", 2.74, 0.1, 2.75], ["Ge", 2.76, -2.74, -0.02], ["Ge", -0.02, -2.75, 2.77], ["Ge", -2.77, 0.1, -2.77], ["Ge", -2.8, -2.74, -0.02], ["Ge", -0.02, -2.75, -2.8], ["Ge", 2.75, 2.83, 0.0], ["Ge", 0.0, 2.84, 2.75], ["Ge", -2.78, 2.83, -0.03], ["Ge", -0.03, 2.83, -2.77]], "-2": [["Si", 1.38, -1.24, -1.44], ["Si", -1.44, -1.24, 1.37], ["Si", 1.29, 1.52, 1.29], ["Si", -1.32, 1.48, -1.31], ["Ge", -0.07, -2.63, 2.75], ["Ge", 2.75, -2.64, -0.07], ["Ge", 2.71, 0.2, 2.71], ["Ge", 0.01, -2.64, -2.81], ["Ge", -2.81, -2.64, 0.01], ["Ge", -2.76, 0.19, -2.76], ["Ge", 2.76, 0.12, -2.81], ["Ge", -2.82, 0.12, 2.76], ["Ge", -0.01, 2.91, 2.73], ["Ge", 2.73, 2.91, -0.01], ["Ge", -0.04, 2.89, -2.77], ["Ge", -2.78, 2.89, -0.04]]}}}, "notes": {"on all the methods": ["Charges from +3 to −3 were calculated, in a supercell of 54 atoms whose images lie 11.8 Å apart. There, at one mean-value k-point, away from Γ, VASP relaxed 55 defect structures with PBEsol, and then, with r²SCAN, the best at each charge that the defect held. A relaxation stops, often at its first step in the second functional, once it is predicted to gain under 4 meV more in the first or 8 meV in the second (16 after its first step), and that gain is counted. One that runs out of steps may have up to 50 meV left. The size correction (after Kumagai and Oba) uses a static permittivity of 13.0. Of the structures in PBEsol, 16 began from random distortions, at charges of +1, 0, −1 and −2. Where PBEsol left other forms near the best there, the lowest few were relaxed in r²SCAN too. That stage found no clearly lower state that is counted.", "Only the nearest neighbours are listed, so longer bonds may be left out.", "Every value leaves out spin–orbit coupling, which in r²SCAN narrows the host's gap by 0.06 eV (7%).", "The host was relaxed with its symmetry kept. On a coarser k-mesh that both codes took, VASP's gap with the supercell's PAW files differs from our DFT code's in HSE06 by +0.009 eV (+0.9%), and in DD-RSH-CAM by +0.058 eV (+5.8%). The conduction-band bottom is set by our DFT code's gap, so depths below it from VASP's cells would change by as much against VASP's own.", "DD-RSH-CAM's share of exact exchange comes from the electronic permittivity in r²SCAN, and wasn't made self-consistent. Fitted to the screening in the random-phase approximation on r²SCAN's bands, its inverse range is 1.22 Å⁻¹.", "The search can still miss a lower structure. In 91 settled defects of a random sample, twelve further random starting structures at each charge that they held lowered the least energy at some Fermi level by over 0.1 eV in 11, in r²SCAN's first supercell. The median of those falls was 0.4 eV (17% of the gap), and the largest 1.9 eV. Counting unstable charges too, 27 of 424 states fell by over 0.1 eV. This record's values include no such further random structures.", "To scale any error here, 0.1 eV is 9.1% of this crystal's gap in HSE06. The tests and other runs of ours that the methods' notes cite mostly used earlier builds of the programs."], "on r²SCAN": ["Aligned by the mean electrostatic potential, HSE06's valence-band top lies 0.21 eV below r²SCAN's, and its conduction-band bottom 0.11 eV above r²SCAN's, whose gap is 0.78 eV with the supercell's settings. Unless it is said below, a deep level stays put while those edges move, so its depth changes by that edge's shift.", "With r²SCAN, VASP also relaxed the states that are stable or nearly so in a larger supercell, of 128 atoms whose images lie 15.7 Å apart, and corrected them likewise. That changed their energies by 0.00 eV at +1, +0.14 eV at 0, +0.19 eV at −1 and −0.02 eV at −2. In that cell they and the perfect crystal were last relaxed with four k-points in place of one, which by itself changed their energies by up to 0.07 eV. The results include those changes, while the structures and the relaxation that follows a capture are the first cell's. Any other charge takes the change of the nearest one that was repeated. Counting from the valence-band top, the first cell alone gave (0/−1) at 0.53 eV. A still larger cell might move (+1/0), (−1/−2) and the formation energy by up to as much again, either way.", "At a charge of +1, with two unpaired electrons and 81% of the atoms' spin on one Mn, it has 4 Si at 2.41 Å, where Ge had 4 Si at 2.40 Å. At a charge of 0, with three unpaired electrons and 86% of the atoms' spin on one Mn, it has 4 Si at 2.40 Å, where Ge had 4 Si at 2.40 Å. At a charge of −1, with four unpaired electrons and 89% of the atoms' spin on one Mn, it has 4 Si at 2.38 Å, where Ge had 4 Si at 2.40 Å. At a charge of −2, with five unpaired electrons and 90% of the atoms' spin on one Mn, it has 4 Si at 2.35 to 2.38 Å, where Ge had 4 Si at 2.40 Å.", "These energies put the crystal 14 meV per atom above its competing phases of other formulas, which is within the functional's error, so it is taken as level with them, which narrows the chemical potentials' range or fixes them.", "At a charge of −1 the defect can capture a hole from the valence-band top, which frees 0.57 eV. The atoms then move, by 2.2 amu^½ Å in mass-weighted distance, and give 0.13 eV to phonons. By the forces that set off that motion, the phonons' mean energy is 31 meV. Any error in HSE06's gap passes into these energies. This isn't the light of a transition within Mn's own d or f shells, which wasn't calculated. In our tests of an earlier version of this method in GaN, emission peaks were 0.15 to 0.9 eV too low, or 4 to 26% of its gap. In r²SCAN a larger supercell with four k-points makes the relaxation energy 54% lower. With those four the defect's level is a partly filled band, which can hide a real Jahn–Teller distortion, so that cell's value may itself be too low. Neither cell's value is known to be right. This capture's own is the first cell's, so it and the distance, Huang–Rhys factor, barrier and emission that go with it can't be trusted. The zero-phonon line doesn't depend on it.", "Where Mn has a partly filled d or f shell, its levels are less sure, since r²SCAN misplaces such a shell. That near the conduction-band bottom, and at so high a charge, (−1/−2) may not lie in the gap at all, given the error of the correction for the cell's size.", "With the Fermi level at the valence-band top, the formation energy is 6.38 eV at a charge of −3. By these runs that charge is never stable, and in a larger cell the defect may not keep it.", "The level (+1/0) lies inside r²SCAN's own valence band, and would leave the gap if it moved with that edge to HSE06's. The level (−1/−2) lies inside r²SCAN's own conduction band, and would leave the gap if it moved with that edge to HSE06's. The level (+1/0) lies so near the valence-band top that the charge +1 may not be stable.", "The chemical potentials rest on energies at 0 K in r²SCAN, by our DFT code, of the elements, the host and any competing phases, each relaxed within its symmetry and searched for lower magnetic states in small cells. Those phases were picked from lists of known and predicted crystals by earlier calculations and learned potentials' estimates, so one may have been missed. Unmeasured cells that seem to be only the host with a little of the guest weren't counted."], "on HSE06": ["Our DFT code then relaxed the perfect cell and six of the defect's structures in HSE06, on the same lattice. The perfect cell's atoms hardly moved. The valence-band top is the perfect cell's highest level, moved by HSE06's step from its k-point to the true top, and the gap of 1.1 eV is HSE06's by our DFT code.", "At each structure's end our DFT code searched for a lower electronic state, with the net spin free. The atoms were held in that search, so it can miss a state that is lower only once they have moved. At a charge of −3 it found a state 0.39 eV lower, with a net moment of 4.0 μB, which isn't counted, since a carrier is in a band or a wide orbital there, which gains too much by exchange with itself in so small a cell.", "With r²SCAN, VASP also relaxed the states that are stable or nearly so in a larger supercell, of 128 atoms whose images lie 15.7 Å apart, and corrected them likewise. That changed their energies by 0.00 eV at +1, +0.14 eV at 0, +0.19 eV at −1 and −0.02 eV at −2. In that cell they and the perfect crystal were last relaxed with four k-points in place of one, which by itself changed their energies by up to 0.07 eV. HSE06 wasn't run in that cell, and its energies at those charges are given the same changes. A still larger cell might move a level by up to as much again, either way. Any other charge takes the change of the nearest one that was repeated.", "As the Fermi level rises through the gap, the defect's charge goes from 0 to −1, then −2. (0/−1) lies 0.46 eV above the valence-band top and 0.64 eV below the conduction-band bottom. (−1/−2) lies 0.86 eV above the valence-band top and 0.23 eV below the conduction-band bottom. No positive state was found to be stable in the gap (though the crossing (+1/0) lies only 0.08 eV inside the valence band).", "Counting from the valence-band top, the study from r²SCAN's energies, in the same gap, has (+1/0) at 0.05 eV; (0/−1) at 0.57 eV; (−1/−2) at 1.02 eV.", "At a charge of 0, with three unpaired electrons and 80% of the atoms' spin on one Mn, it has 4 Si at 2.43 to 2.46 Å, where Ge had 4 Si at 2.40 Å. At a charge of −1, with four unpaired electrons and 88% of the atoms' spin on one Mn, it has 4 Si at 2.41 Å, where Ge had 4 Si at 2.40 Å. At a charge of −2, with five unpaired electrons and 85% of the atoms' spin on one Mn, it has 4 Si at 2.38 to 2.41 Å, where Ge had 4 Si at 2.40 Å.", "The defect's own relaxation in HSE06 gained 0.10 eV at +1, 0.06 eV at 0, 0.04 eV at −1, 0.04 eV at −2 and 0.09 eV at −3.", "At a charge of 0 the defect can capture an electron from the conduction-band bottom, which frees 0.64 eV. The atoms then move, by 2.2 amu^½ Å in mass-weighted distance, and give 0.16 eV to phonons. By the forces that set off that motion, the phonons' mean energy is 33 meV. Any error in HSE06's gap passes into these energies. This isn't the light of a transition within Mn's own d or f shells, which wasn't calculated. This hybrid's light, as it's calculated here, wasn't checked against measurement. In r²SCAN a larger supercell with four k-points makes the relaxation energy 56% lower. With those four the defect's level is a partly filled band, which can hide a real Jahn–Teller distortion, so that cell's value may itself be too low. Neither cell's value is known to be right. This capture's own is the first cell's, so it and the distance, Huang–Rhys factor, barrier and emission that go with it can't be trusted. The zero-phonon line doesn't depend on it.", "Where Mn has a partly filled d or f shell, its levels are less sure, since its starting structures and spins come from semilocal functionals, and a hybrid too can misplace such a shell. That near the conduction-band bottom, and at so high a charge, (−1/−2) may not lie in the gap at all, given the error of the correction for the cell's size."], "on DD-RSH-CAM": ["Our DFT code then relaxed the perfect cell and six of the defect's structures in DD-RSH-CAM, on the same lattice. The perfect cell's atoms hardly moved. The valence-band top is the perfect cell's highest level, moved by DD-RSH-CAM's step from its k-point to the true top, and the gap of 1.0 eV is DD-RSH-CAM's by our DFT code. DD-RSH-CAM's share of exact exchange falls from 100% at short range to 8% at long range, which is the inverse of the crystal's electronic permittivity, and is half way between at 0.4 Å.", "At each structure's end our DFT code searched for a lower electronic state, with the net spin free. The atoms were held in that search, so it can miss a state that is lower only once they have moved. At a charge of +1 it found a state 0.06 eV lower, with a net moment of 4.0 μB, which isn't counted, since a carrier is in a band or a wide orbital there, which gains too much by exchange with itself in so small a cell.", "With r²SCAN, VASP also relaxed the states that are stable or nearly so in a larger supercell, of 128 atoms whose images lie 15.7 Å apart, and corrected them likewise. That changed their energies by 0.00 eV at +1, +0.14 eV at 0, +0.19 eV at −1 and −0.02 eV at −2. In that cell they and the perfect crystal were last relaxed with four k-points in place of one, which by itself changed their energies by up to 0.07 eV. DD-RSH-CAM wasn't run in that cell, and its energies at those charges are given the same changes. A still larger cell might move a level by up to as much again, either way. Any other charge takes the change of the nearest one that was repeated.", "As the Fermi level rises through the gap, the defect's charge goes from 0 to −1, then −2. (0/−1) lies 0.44 eV above the valence-band top and 0.57 eV below the conduction-band bottom. (−1/−2) lies 0.82 eV above the valence-band top and 0.19 eV below the conduction-band bottom. No positive state was found to be stable in the gap (though the crossing (+1/0) lies only 0.13 eV inside the valence band).", "Counting from the valence-band top, the study from r²SCAN's energies, in HSE06's gap of 1.1 eV, has (+1/0) at 0.05 eV; (0/−1) at 0.57 eV; (−1/−2) at 1.02 eV. That puts (+1/0) 1.05 eV, (0/−1) 0.52 eV and (−1/−2) 0.07 eV below HSE06's conduction-band bottom.", "At a charge of 0, with three unpaired electrons and 77% of the atoms' spin on one Mn, it has 4 Si at 2.47 to 2.52 Å, where Ge had 4 Si at 2.40 Å. At a charge of −1, with four unpaired electrons and 89% of the atoms' spin on one Mn, it has 4 Si at 2.44 to 2.47 Å, where Ge had 4 Si at 2.40 Å. At a charge of −2, with five unpaired electrons and 91% of the atoms' spin on one Mn, it has 4 Si at 2.41 to 2.45 Å, where Ge had 4 Si at 2.40 Å.", "In DD-RSH-CAM some of the charge is in a band at a charge of −3, so that state is left out.", "The defect's own relaxation in DD-RSH-CAM gained 0.27 eV at +1, 0.20 eV at 0, 0.14 eV at −1 and 0.12 eV at −2.", "At a charge of 0 the defect can capture an electron from the conduction-band bottom, which frees 0.57 eV. The atoms then move, by 1.8 amu^½ Å in mass-weighted distance, and give 0.12 eV to phonons. By the forces that set off that motion, the phonons' mean energy is 34 meV. Any error in DD-RSH-CAM's gap passes into these energies. This isn't the light of a transition within Mn's own d or f shells, which wasn't calculated. This hybrid's light, as it's calculated here, wasn't checked against measurement. In r²SCAN a larger supercell with four k-points makes the relaxation energy 56% lower. With those four the defect's level is a partly filled band, which can hide a real Jahn–Teller distortion, so that cell's value may itself be too low. Neither cell's value is known to be right. This capture's own is the first cell's, so it and the distance, Huang–Rhys factor, barrier and emission that go with it can't be trusted. The zero-phonon line doesn't depend on it.", "Where Mn has a partly filled d or f shell, its levels are less sure, since its starting structures and spins come from semilocal functionals, and a hybrid too can misplace such a shell. That near the conduction-band bottom, and at so high a charge, (−1/−2) may not lie in the gap at all, given the error of the correction for the cell's size."]}, "run_times": ["HSE06 single point, with a search for lower states, in our DFT code, 2 runs (54 atoms): 10 to 12 s each on one H200.", "HSE06 relaxation, with a search for lower states, in our DFT code, 7 runs (54 atoms): 16 to 32 s each on one H200.", "HSE06 band edges of the host in our DFT code (2 atoms): 5 s on 16 vCPUs (AMD EPYC).", "DD-RSH-CAM single point, with a search for lower states, in our DFT code, 2 runs (54 atoms): 24 s each on one H200.", "DD-RSH-CAM relaxation, with a search for lower states, in our DFT code, 7 runs (54 atoms): 18 to 45 s each on one H200.", "DD-RSH-CAM band edges of the host in our DFT code (2 atoms): 8 s on 16 vCPUs (AMD EPYC).", "HSE06 relaxation, with a search for lower states, in our DFT code (54 atoms): 363 s on 8 vCPUs (AMD EPYC).", "DD-RSH-CAM relaxation, with a search for lower states, in our DFT code (54 atoms): 453 s on 8 vCPUs (AMD EPYC).", "HSE06 single point of a reference in our DFT code, 2 runs (2 to 29 atoms): 18 to 716 s each on 8 vCPUs (AMD EPYC).", "r²SCAN single point, with a search for lower states, in our DFT code, 5 runs (54 atoms): 42 to 154 s each on 8 vCPUs (AMD EPYC).", "r²SCAN single point of a reference in our DFT code, 2 runs (2 to 29 atoms): 3 to 75 s each on 8 vCPUs (AMD EPYC)."]}